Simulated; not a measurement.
{"material": "amorphous Sb₅₅Sn₇Se₃₈", "nominal_atomic_percent": {"Sb": 55.0, "Se": 38.0, "Sn": 7.0}, "how_its_cells_were_made": "A learned potential (a NEP) cooled 6 melts of about 100 atoms (starting temperature 1200 K) at 0.7 to 2.1 K/ps, under 0.3 GPa, and another, PET-MAD, annealed them. VASP, in r²SCAN+rVV10 without spin, then relaxed each glass's atoms and volume at 0 K. The melts were cooled under a load, which was chosen to bring six trial glasses near their measured densities. So fast a quench leaves more disorder than a real glass has, and the composition may really crystallise or unmix.", "cell": "Number 3 of 6. One cell's values scatter about the glass's.", "atoms_in_the_cell": {"Sb": 54, "Se": 37, "Sn": 7}, "structure": {"method": "A learned potential's quench, last relaxed in r²SCAN+rVV10 by our DFT code.", "cubic_cell_side_angstrom": 14.372, "positions_angstrom": {"Sb": [[7.98, 10.06, 6.89], [6.07, 4.13, 9.75], [13.2, 12.76, 13.07], [3.87, 2.89, 1.65], [12.54, 2.73, 12.38], [10.13, 5.42, 8.85], [7.14, 6.84, 6.31], [12.19, 3.29, 8.34], [3.32, 6.97, 4.9], [12.99, 7.2, 11.78], [0.04, 11.42, 9.47], [5.48, 4.95, 4.81], [0.68, 0.73, 11.19], [7.23, 8.76, 12.11], [9.65, 12.43, 7.11], [1.34, 11.26, 13.62], [8.72, 4.55, 1.54], [3.39, 6.32, 13.04], [7.63, 9.74, 0.44], [10.05, 6.7, 3.04], [2.08, 13.72, 0.95], [1.1, 1.88, 8.56], [5.12, 3.2, 7.15], [2.15, 12.57, 11.13], [12.48, 12.25, 4.66], [10.32, 10.3, 13.4], [1.09, 8.39, 12.63], [6.42, 14.26, 4.46], [10.43, 0.43, 2.61], [0.81, 3.08, 1.76], [4.34, 0.77, 14.17], [10.97, 2.58, 0.65], [8.35, 3.32, 4.1], [4.69, 10.48, 0.17], [3.67, 0.78, 7.91], [7.64, 1.22, 2.19], [14.28, 6.77, 7.87], [4.7, 10.6, 4.01], [14.35, 5.12, 10.29], [5.77, 11.95, 7.18], [3.07, 2.25, 11.94], [2.85, 5.18, 10.45], [6.83, 11.33, 10.62], [12.52, 4.37, 2.22], [7.43, 1.58, 6.58], [2.22, 14.05, 3.91], [11.12, 2.52, 4.51], [3.65, 7.64, 9.0], [12.95, 9.32, 2.23], [7.54, 13.78, 8.6], [13.96, 14.17, 7.08], [5.9, 4.57, 13.01], [7.68, 10.27, 3.95], [5.75, 5.07, 1.59]], "Se": [[5.1, 12.52, 1.79], [9.35, 5.35, 6.31], [11.62, 11.98, 0.61], [4.73, 0.92, 10.27], [9.52, 8.54, 10.79], [1.63, 12.37, 7.35], [4.59, 8.42, 11.92], [10.98, 1.12, 11.19], [4.58, 10.98, 9.26], [7.84, 6.18, 12.68], [12.77, 13.52, 9.3], [4.06, 8.85, 2.2], [11.06, 7.85, 0.91], [12.61, 10.46, 11.52], [10.83, 10.57, 3.5], [9.42, 12.36, 12.01], [13.22, 4.56, 6.29], [5.67, 12.67, 12.49], [11.8, 7.66, 8.41], [6.61, 6.52, 8.95], [10.85, 4.75, 12.1], [14.21, 0.5, 0.45], [2.72, 5.79, 7.19], [1.16, 4.23, 13.77], [11.07, 1.33, 6.85], [1.29, 8.76, 9.43], [0.15, 1.19, 4.14], [0.73, 7.8, 0.89], [8.83, 13.1, 4.63], [7.56, 7.6, 3.41], [0.41, 11.51, 3.62], [12.73, 10.6, 6.73], [13.35, 7.67, 4.21], [4.04, 1.71, 3.94], [4.46, 8.92, 6.24], [8.43, 3.04, 9.46], [1.39, 5.04, 3.48]], "Sn": [[0.95, 10.0, 5.94], [13.46, 5.96, 14.35], [8.99, 2.72, 12.09], [11.2, 8.51, 5.68], [1.31, 3.38, 5.58], [10.44, 10.93, 9.91], [7.54, 12.72, 0.06]]}}, "density": {"method": "The volume that VASP's r²SCAN+rVV10 gave after the learned potential's quench.", "known_error": "It was about 4% under the measured density in 32 chalcogenide glasses and films.", "g_per_cm3": 5.78}, "thermal_conductivity": {"method": "Calculated by the harmonic theory of Allen and Feldman, in r²SCAN+rVV10 without spin, by our plane-wave PAW DFT code. That relaxed the cell's atoms again at its volume, to 0.003 eV/Å, and found its force constants by perturbation theory, at 300 eV and Γ. They were interpolated to 4×4×4 wavevectors. The long-ranged forces of the Born charges are left out in this cell, where the filled and empty levels at that k-point, which may be a defect's, lie within 0.5 eV, and the levels there are smeared by 0.05 eV. A mode's diffusivity sums its couplings to the others by the heat flux, and we gave that sum's delta function a Gaussian's standard deviation of 0.33 meV, which is four spacings of the lower half of the modes. The modes have Bose–Einstein statistics, and the structure is frozen at every temperature. Anharmonicity, the long free paths of sound waves, any electrons' heat and a film's interfaces are left out.", "known_error": "It usually reads low, and it failed its check on changes. For about 35 chalcogenide glasses and films at room temperature, it gave a median of about 0.75 of the measured value, and 0.6 to 1.15 for eight in ten. Most bulk selenides read about 0.7, as did Ge₂Sb₂Te₅, the best-measured film, while one laboratory's films and two Te-rich glasses mostly read high. It followed the changes among bulk Ge–Ga–Se glasses, but among like tellurides it did worse than assuming none. Other temperatures are unchecked, and many such glasses soften or crystallise below 600 K.", "at_300_k_w_per_m_k": 0.19, "along_x_y_and_z_at_300_k_w_per_m_k": [0.187, 0.183, 0.2], "by_temperature_w_per_m_k": {"100 K": 0.174, "150 K": 0.184, "200 K": 0.187, "250 K": 0.189, "300 K": 0.19, "400 K": 0.191, "500 K": 0.191, "600 K": 0.192}}, "notes_on_the_results": {"remarks": ["3 of the 6 melts showed Bragg peaks at first, and ended amorphous only when cooled again, faster."]}, "run_times": ["r²SCAN+rVV10 relaxation, perturbation theory and Allen–Feldman sums in our DFT code (98 atoms): 890 s on 16 vCPUs (AMD EPYC)."]}